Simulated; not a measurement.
{"title": "The resistivity that dilute Ta adds to W", "method": "Plane-wave PAW DFT in our DFT code, at 570 eV with a Fermi–Dirac smearing of 0.1 eV. In a small cell of 64 sites, r²SCAN relaxed each defect from one or more shaken starts with no symmetry, and the lowest end was searched for lower electronic and magnetic states in each functional but LAK, which is run without spin, and only where r²SCAN finds no moment. A moment that gains under 0.01 eV is dropped. That form, and up to two within 0.2 eV of it, were then relaxed with their symmetry held in a large cell of 216 sites at the crystal's own lattice, which chose between them. The resistivity is that of a lone defect in the infinite metal, to all orders in the large cell's self-consistent potential (on 4×4×4 k-points), and is averaged over its equivalent sites and orientations. One at.% is one defect for each 100 of the crystal's atoms. PBEsol, RPBE and LAK take the same structure, scaled to their own volume of the crystal. It's the cold, dilute limit, with no phonons, clusters or Kondo effect, and with no spin–orbit coupling unless that is named.", "our tests": "In our r²SCAN tests on about ten symmetric defects in six good metals, a denser mesh or a smearing of 0.04 eV changed the resistivity by at most 2%, and a cell of half the size by at most 4% (or 5% for one very weak scatterer). On 28 impurities' places, about twice as many fresh starts of the same kinds found nothing lower by more than about 0.01 eV, but other kinds of start often did. The functionals' spread is no bound on the error. Where H, B, C, N, O, F, P, S, Cl or Ar stands for a host atom, it was also searched from farther off that site. That found a lower form or pair at about one site in five, as their records say. Other guests had that search only in a few roomy hosts. About 600 of the searched sites also had a wider search in VASP, which led to a still lower form or pair at about 4% of them, so some of the rest probably have one too.", "lab check": "This method passed its lab check on elemental metals. The main method differed from the measured residual resistivities of 67 solutes and vacancies, in 12 elemental metals, by 30% on average, where our limit for passing is 35%. The 6 vacancies were off by a factor of 1.6 on average (5 too high), and the 12 solutes in cobalt by a factor of 1.6 on average (11 too low). The worst was a magnetic solute, too low by a factor of 4.9 in r²SCAN, but within a quarter in three other functionals. The main method differed from 6 less certain values, among them Ru's only two, by a factor of 2.3 on average. We found no measurement for Rh, Ir or a compound.", "host": {"formula": "W", "structure": "bcc", "space group": "Im-3m (229)", "a, b and c in r²SCAN, Å": [3.169, 3.169, 3.169]}, "defects": [{"defect": "Ta on the W site", "the added resistivity in the dilute limit, in µΩ·cm per at.%, as a mean over directions": {"r²SCAN": 0.444, "PBEsol": 0.373, "RPBE": 0.415, "LAK": 0.634}, "the methods' range, as % of their mean": 56, "that resistivity from the small cell, in r²SCAN": {"relaxed": 0.437, "with the host's atoms left on their sites": 0.39, "relaxed, with spin–orbit coupling": 0.57}, "the relaxed defect, in r²SCAN": {"nearest atoms' distances from it, Å (and those of their sites in the perfect crystal)": ["8 W at 2.76 (2.74)", "6 W at 3.17 (3.17)"], "largest move of a host atom, Å": 0.02, "swelling of the crystal at a fixed number of sites, Å³, from the stress": 1.7, "Bader charge, e": 0.81}, "search": {"starts": 1}, "doubts": ["Some of these results are doubtful; see the notes after them."], "notes_on_the_results": {"doubts": ["Spin–orbit coupling, which these values lack, raises the small cell's by 30%."]}}], "series": ["The resistivity of Ta in place of an atom in conductors for wiring", "The resistivity of foreign atoms on the W site of W"], "structures, in r²SCAN": {"crystal": {"primitive vectors, Å": [[-1.5845, 1.5845, 1.5845], [1.5845, -1.5845, 1.5845], [1.5845, 1.5845, -1.5845]], "atoms, Å": ["W 0 0 0"], "supercell, in primitive vectors": [[6, 0, 0], [0, 6, 0], [0, 0, 6]]}, "Ta on the W site": {"place in the crystal, Å": [0.0, 0.0, 0.0], "nearest atoms, from there": ["Ta 0 0 0", "W 1.595 1.595 -1.595", "W -1.595 -1.595 1.595", "W 1.595 -1.595 1.595", "W -1.595 1.595 -1.595", "W -1.595 1.595 1.595", "W 1.595 1.595 1.595", "W 1.595 -1.595 -1.595", "W -1.595 -1.595 -1.595", "W 3.173 0 0", "W -3.173 0 0", "W 0 3.173 0", "W 0 0 3.173", "W 0 -3.173 0", "W 0 0 -3.173", "W 0 -3.172 3.172", "W 0 3.172 -3.172", "W -3.172 0 3.172", "W 3.172 3.172 0", "W 3.172 0 3.172", "W -3.172 3.172 0", "W 0 3.172 3.172", "W 0 -3.172 -3.172", "W 3.172 0 -3.172", "W 3.172 -3.172 0", "W -3.172 0 -3.172", "W -3.172 -3.172 0"]}}, "run_times": ["r²SCAN relaxation of the perfect crystal in our DFT code (1 atoms): 5 s on 8 vCPUs (AMD EPYC).", "r²SCAN relaxations from several starts, without symmetry, in our DFT code (64 atoms): 645 s on 16 vCPUs (AMD EPYC).", "r²SCAN search for lower electronic states in our DFT code (64 atoms): 497 s on 16 vCPUs (AMD EPYC).", "PBEsol stresses of the perfect crystal, for its volume, in our DFT code (1 atoms): 7 s on 8 vCPUs (AMD EPYC).", "PBEsol search for lower electronic states in our DFT code (64 atoms): 108 s on 16 vCPUs (AMD EPYC).", "RPBE stresses of the perfect crystal, for its volume, in our DFT code (1 atoms): 7 s on 8 vCPUs (AMD EPYC).", "RPBE search for lower electronic states in our DFT code (64 atoms): 120 s on 16 vCPUs (AMD EPYC).", "r²SCAN relaxation in our DFT code (216 atoms): 150 s on 16 vCPUs (AMD EPYC).", "r²SCAN residual resistivity in our DFT code, 3 runs (64 to 216 atoms): 38 to 363 s each on 16 vCPUs (AMD EPYC, Intel Xeon).", "PBEsol residual resistivity in our DFT code (216 atoms): 274 s on 16 vCPUs (AMD EPYC).", "RPBE residual resistivity in our DFT code (216 atoms): 300 s on 16 vCPUs (AMD EPYC).", "LAK stresses of the perfect crystal, for its volume, in our DFT code (1 atoms): 7 s on 8 vCPUs (AMD EPYC).", "LAK residual resistivity in our DFT code, in which at least one calculation stopped for want of memory: 186 s on 16 vCPUs (AMD EPYC).", "LAK residual resistivity in our DFT code (216 atoms): 981 s on 32 vCPUs (Intel Xeon).", "r²SCAN+SOC residual resistivity in our DFT code (64 atoms): 235 s on 16 vCPUs (AMD EPYC).", "r²SCAN single point on the perfect supercell in our DFT code, 2 runs (64 to 216 atoms): 17 to 57 s each on 16 vCPUs (AMD EPYC).", "PBEsol single point on the perfect supercell in our DFT code (216 atoms): 54 s on 16 vCPUs (AMD EPYC).", "RPBE single point on the perfect supercell in our DFT code (216 atoms): 72 s on 16 vCPUs (AMD EPYC).", "r²SCAN stresses of the perfect crystal, for its volume, in our DFT code (1 atoms): 6 s on 8 vCPUs (AMD EPYC)."]}